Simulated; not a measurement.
{"formula": "Cs2HPO4·2H2O", "space_group": "P2_1/c", "property": "refractive index and optical absorption", "method": {"name": "r²SCAN by independent particles, moved to HSE06's gap, without excitons, local fields, phonons or spin–orbit coupling", "program": "dft", "known_error": "In our tests on 54 crystals with direct gaps over 1.2 eV, it missed the refractive index measured below the gap by 3% on average, while Abbe numbers were about a quarter too high, and absorption near the edge was often only half the measured."}, "notes": ["The onsets share the error of HSE06's gap. In our tests on 19 crystals other than halides to which it gave over 6 eV, HSE06 missed the measured gap, mostly an edge of absorption, by 0.65 eV on average, and was usually too narrow.", "The remaining notes are on the crystal's structure and ground state.", "The gap in r²SCAN is typically 20 to 30% too narrow, by our tests."], "structure": {"cell": {"a": 7.55, "b": 14.189, "c": 8.009, "beta": 117.29}, "sites": [["Cs", "4e", 0.241, 0.2318, 0.2452], ["Cs", "4e", 0.2488, 0.5813, 0.7546], ["H", "4e", 0.138, 0.0789, 0.4554], ["H", "4e", 0.1935, 0.0213, 0.8795], ["H", "4e", 0.2728, 0.7352, 0.4812], ["H", "4e", 0.3105, 0.0241, 0.6228], ["H", "4e", 0.3638, 0.0764, 0.049], ["P", "4e", 0.2472, 0.6439, 0.2396], ["O", "4e", 0.0871, 0.5842, 0.2557], ["O", "4e", 0.1557, 0.7143, 0.0769], ["O", "4e", 0.2228, 0.0792, 0.9554], ["O", "4e", 0.2792, 0.0828, 0.5493], ["O", "4e", 0.3596, 0.7041, 0.4314], ["O", "4e", 0.4129, 0.5849, 0.2329]], "relaxed_in": "r²SCAN", "starting_structure": "a measured one from the Crystallography Open Database"}, "values": {"refractive_index_at_long_wavelengths": 1.55, "electronic_permittivity": 2.41, "refractive_index_at_589_nm": 1.56, "refractive_index_at_589_nm_by_polarisation": {"at 21° from c": 1.56, "along b": 1.57, "at 49° from a": 1.57}, "birefringence_at_long_wavelengths": 0.015, "birefringence_at_589_nm": 0.015, "abbe_number": 75, "onset_of_direct_absorption_at_1_per_μm_eV": 7.66, "onset_above_band_gap_eV": 1.13, "onset_of_direct_absorption_at_10_per_μm_eV": 8.32, "direct_absorption_at_589_nm_per_μm": 0, "efficiency_of_an_ideal_solar_cell_0.5_μm_thick_by_direct_absorption_percent": 0.0}, "ground_state": {"method": "r²SCAN", "program": "dft", "energy_above_hull_meV_per_atom": 0, "magnetic_order": "none"}, "notes_on_the_results": {"notes": ["Every transition is moved up by 1.05 eV, which makes the least direct gap 6.55 eV, as in HSE06. The band gap in HSE06 is 6.53 eV, and without phonons nothing is absorbed between the two.", "The transition across r²SCAN's least direct gap, at Γ, is weak: its Kane energy 2|p|²/m is 0.04 eV, as a mean over polarisations. That is summed over the 2 transitions within about 0.03 eV of the lowest. The first transition at that point whose mean Kane energy is 1 eV or more lies 1.51 eV higher.", "Direct absorption that is under 1 per μm, but can still matter in a thick piece, begins at the least direct gap of 6.55 eV.", "Some polarisation reaches 1 per μm at 7.60 eV, and at 7.88 eV all of them do, a spread of 0.27 eV. The first polarisation lies at 59° from c and the last along b, 90° apart.", "Up to 14 eV, the mean ε₂, smoothed, has a peak of 2.0 at 9.7 eV."]}, "run_times": {"this_property": ["HSE06 single point with band energies (56 atoms, 10 k-points, bands at 7 k-points): 52 s on 32 vCPUs (AMD EPYC).", "r²SCAN single point with independent-particle optics, 2 runs (56 atoms, 24 k-points): 32 s (1 k-point for the optics, 113 empty bands) and 11 min (175 empty bands) on 16 vCPUs (AMD EPYC).", "Together these used 3.5 vCPU-hours."]}}